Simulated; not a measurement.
{"material": "amorphous As₅₀Se₅₀", "family": "infrared chalcogenide glasses", "design": {"base": "Se", "second": "As", "second_percent": 50, "third": null, "third_percent": 0, "fourth": null, "fourth_percent": 0}, "nominal_atomic_percent": {"As": 50.0, "Se": 50.0}, "method": "One cell of this glass, which learned potentials quenched from the melt and DFT then relaxed. One cell's values scatter about the glass's. The melts were cooled under a load, which was chosen to bring six trial glasses near their measured densities. So fast a quench leaves more disorder than a real glass has, and the composition may really crystallise or unmix. VASP then calculated the cells in r²SCAN+rVV10 at one k-point, without spin. A cell counts as relaxed if no force is over 0.15 eV/Å. A learned potential proposes how the ions follow a strain or a field, and directions in which it slides are pinned. That can leave one cell's modulus a fifth too high. The moduli are Voigt's averages, an upper bound. Neighbours are counted within 0.4 Å of the sum of their covalent radii but not across four-membered rings, and their means are over the atoms. The mean bond length averages each kind of bond's median. The formation energy is from the elements' crystals and molecules, whose runs had their own cutoff and k-meshes, with no correction. The electrons' responses are plain r²SCAN's. The spectrum is of independent electrons on a finer mesh, with the empty bands raised by HSE06's shift. Tauc's line is fitted where α is 100,000 to 400,000 per cm. The index is at 1550 nm, from that spectrum alone. The index leaves out the defects' absorption, below the Tauc gap or under 0.25 eV in r²SCAN. A nearly gapless cell's index can be a fifth from the others'.", "check_against_measurements": {"summary": "Against measurements on chalcogenide films and glasses, this method's mean error, and its root-mean-square error in a change, were: density 3% low and 4% (32 cases, and 1 with no value); Young's modulus 14% low and 20% (32 cases); index 7% high and 11% (18 cases); dielectric constant κ 4% high and 24% (8 cases, and 2 with no value); Tauc gap 22% low and 29% (27 cases). Over amorphous materials of all sorts, they were 1% high and 2% for 50 bond lengths, and 1% high and 13% for 53 coordination numbers. Between like materials the Tauc gap did no better than predicting no change. There were too few cases to judge dielectric constant κ. No formation energy or thermal conductivity was compared.", "properties": {"density": {"bar": "met", "least_change_taken_as_resolved": "10%"}, "Young's modulus": {"bar": "missed, with an error in a change of 20%, against a bar of 13% and 44% for predicting no change", "least_change_taken_as_resolved": "22%"}, "refractive index": {"bar": "missed, with an error in a change of 11%, against a bar of 3.5% and 22% for predicting no change", "least_change_taken_as_resolved": "13%"}, "mean bond length": {"bar": "missed, with an error in a change of 2.7% among films, against a bar of 2% and 22% for predicting no change", "least_change_taken_as_resolved": "4%"}, "mean coordination number": {"bar": "missed, with an error in a change of 13% (15% among films), against a bar of 10% and 69% for predicting no change", "least_change_taken_as_resolved": "17%"}}, "failed": {"Tauc gap, between like materials": "an error in a change of 29%, against a bar of 9% and 24% for predicting no change"}}, "atoms_in_the_cell": {"As": 50, "Se": 50}, "density_g_per_cm3": 4.454, "youngs_modulus_gpa": 16.594, "mean_coordination": 2.5, "mean_bond_length_angstrom": 2.444, "formation_energy_ev_per_atom": -0.008, "refractive_index": 2.993, "tauc_gap_ev": 1.437, "bulk_modulus_gpa": 12.922, "shear_modulus_gpa": 6.452, "hse06_gap_between_levels_at_gamma_ev": 1.61, "failures": ["It gave no response to a field. The electrons didn't reach self-consistency."], "structure_from_the_learned_potential": {"cubic_cell_side_angstrom": 14.263, "positions_angstrom": {"As": [[4.052, 10.994, 6.929], [2.288, 4.073, 10.178], [11.831, 6.741, 8.23], [5.004, 13.129, 2.478], [4.632, 2.332, 2.395], [10.274, 10.404, 2.486], [11.268, 13.834, 14.054], [2.027, 0.38, 4.283], [4.323, 4.371, 7.385], [8.006, 6.787, 12.467], [13.905, 9.579, 3.36], [11.172, 13.48, 7.828], [11.42, 2.503, 8.216], [4.137, 14.049, 13.359], [3.567, 3.931, 3.92], [5.493, 9.576, 3.821], [0.202, 1.963, 11.894], [6.417, 1.559, 7.672], [8.905, 6.014, 10.298], [9.393, 8.313, 9.469], [6.362, 13.232, 7.715], [1.382, 7.314, 11.569], [13.737, 8.852, 11.233], [0.025, 10.617, 12.941], [2.669, 8.98, 7.195], [6.001, 8.951, 0.332], [2.699, 14.007, 1.943], [12.095, 3.507, 3.216], [8.465, 11.272, 10.805], [4.785, 4.125, 9.827], [10.157, 8.22, 1.124], [10.94, 4.695, 11.164], [7.427, 5.955, 7.24], [9.128, 11.214, 6.199], [12.491, 7.35, 12.813], [12.884, 9.739, 6.824], [13.421, 0.446, 0.607], [13.597, 12.785, 2.188], [10.399, 13.569, 2.098], [10.742, 5.25, 0.547], [4.741, 7.336, 4.867], [2.475, 8.546, 13.458], [1.438, 11.707, 9.333], [5.628, 13.543, 11.372], [10.948, 5.789, 6.045], [5.456, 5.235, 0.756], [5.107, 1.711, 9.753], [0.577, 14.017, 12.963], [14.14, 6.401, 4.139], [9.931, 1.701, 14.025]], "Se": [[11.83, 3.153, 14.262], [10.352, 2.472, 10.442], [13.936, 7.612, 7.494], [2.439, 12.738, 7.397], [9.04, 9.597, 4.381], [8.725, 11.916, 1.477], [3.303, 5.315, 1.901], [1.789, 2.737, 13.626], [4.186, 2.026, 6.772], [6.754, 7.084, 1.692], [12.44, 8.71, 0.546], [6.862, 6.169, 4.894], [7.073, 12.08, 12.591], [9.195, 1.364, 2.054], [4.183, 9.568, 1.795], [9.845, 1.094, 7.061], [13.688, 5.042, 2.204], [12.845, 5.162, 9.695], [7.246, 9.307, 10.154], [1.487, 2.698, 3.774], [0.164, 5.958, 13.193], [0.355, 10.589, 5.459], [9.164, 4.329, 6.822], [2.019, 4.824, 7.895], [6.623, 3.629, 2.098], [13.071, 0.68, 8.12], [9.278, 8.764, 13.197], [3.694, 11.0, 4.568], [1.64, 1.747, 9.996], [13.93, 14.135, 4.174], [13.379, 11.212, 8.699], [10.08, 4.811, 2.84], [2.623, 9.584, 9.525], [6.807, 1.38, 11.461], [4.698, 7.915, 12.821], [11.186, 12.353, 5.628], [13.43, 12.499, 11.705], [3.948, 2.185, 12.901], [12.507, 4.021, 5.598], [1.523, 11.928, 1.817], [8.795, 7.948, 7.177], [6.021, 14.198, 0.552], [1.356, 7.928, 2.952], [4.924, 8.032, 7.172], [12.241, 7.957, 4.133], [8.652, 4.778, 13.673], [8.336, 13.012, 9.118], [2.413, 10.787, 12.522], [5.473, 0.717, 3.961], [7.487, 12.902, 5.562]]}}, "structure_relaxed_by_dft": {"cubic_cell_side_angstrom": 14.209, "positions_angstrom": {"As": [[4.068, 11.007, 7.02], [2.342, 4.102, 10.212], [11.858, 6.61, 8.223], [4.957, 13.086, 2.493], [4.595, 2.36, 2.405], [10.167, 10.315, 2.388], [11.188, 13.907, 14.059], [1.998, 0.365, 4.369], [4.378, 4.545, 7.413], [7.952, 6.718, 12.33], [13.894, 9.5, 3.341], [11.13, 13.282, 7.826], [11.401, 2.4, 8.267], [4.022, 14.02, 13.354], [3.532, 3.983, 3.932], [5.49, 9.622, 3.797], [0.173, 2.001, 11.895], [6.474, 1.764, 7.342], [9.005, 5.893, 10.235], [9.462, 8.219, 9.47], [6.251, 13.398, 7.229], [1.447, 7.281, 11.489], [13.752, 8.831, 11.19], [0.091, 10.569, 12.944], [2.742, 8.943, 7.22], [5.969, 8.986, 0.356], [2.622, 13.961, 2.008], [12.058, 3.449, 3.16], [8.085, 11.192, 10.585], [4.861, 4.147, 9.843], [10.082, 8.11, 1.065], [11.019, 4.647, 11.215], [7.449, 5.977, 7.166], [9.13, 11.207, 6.088], [12.475, 7.329, 12.749], [12.869, 9.621, 6.84], [13.357, 0.541, 0.739], [13.502, 12.749, 2.233], [10.291, 13.346, 2.119], [10.711, 5.312, 0.564], [4.757, 7.398, 4.834], [2.495, 8.52, 13.407], [1.451, 11.656, 9.38], [5.309, 13.515, 11.252], [10.952, 5.707, 6.012], [5.448, 5.242, 0.746], [5.204, 1.747, 9.501], [0.555, 14.007, 13.009], [14.137, 6.292, 4.093], [9.751, 1.749, 0.061]], "Se": [[11.725, 3.123, 0.085], [10.262, 2.474, 10.462], [13.953, 7.516, 7.504], [2.37, 12.709, 7.427], [8.994, 9.542, 4.337], [8.626, 11.758, 1.279], [3.266, 5.246, 1.801], [1.748, 2.76, 13.644], [4.178, 2.241, 6.641], [6.714, 7.111, 1.729], [12.327, 8.788, 0.473], [6.895, 6.202, 4.822], [6.524, 11.764, 12.316], [9.208, 1.258, 2.379], [4.137, 9.687, 1.769], [9.813, 1.012, 7.121], [13.624, 5.023, 2.117], [12.887, 5.044, 9.699], [7.208, 9.034, 10.067], [1.488, 2.692, 3.767], [0.196, 5.958, 13.153], [0.394, 10.467, 5.465], [9.124, 4.269, 6.77], [2.069, 4.945, 7.961], [6.619, 3.587, 2.024], [13.012, 0.511, 8.24], [9.176, 8.695, 13.107], [3.735, 11.091, 4.634], [1.637, 1.773, 10.002], [13.859, 14.075, 4.25], [13.343, 11.134, 8.699], [10.038, 4.779, 2.835], [2.685, 9.538, 9.571], [6.723, 1.285, 11.329], [4.7, 7.869, 12.794], [11.249, 12.255, 5.575], [13.365, 12.454, 11.776], [3.88, 2.212, 12.85], [12.502, 3.942, 5.55], [1.463, 11.851, 1.864], [8.927, 7.902, 7.134], [5.97, 14.087, 0.522], [1.4, 7.851, 2.92], [5.073, 8.156, 7.116], [12.242, 7.88, 4.142], [8.634, 4.791, 13.632], [7.987, 12.929, 8.871], [2.475, 10.794, 12.521], [5.451, 0.739, 3.963], [7.637, 12.959, 5.26]]}}, "run_times": ["melt and quench on a learned NEP in LAMMPS, and an anneal on PET-MAD-S 1.6, 6 runs (100 atoms): 823 to 1,149 s each on 4 vCPUs (AMD EPYC, Intel Xeon).", "r²SCAN+rVV10 relaxation in VASP, 6 runs (100 atoms): 485 to 2,136 s each on 16 vCPUs (AMD EPYC, Intel Xeon).", "r²SCAN response to a field in VASP, with no result, 2 runs: 115 to 6,590 s each on 16 vCPUs (AMD EPYC).", "r²SCAN+rVV10 elastic constants in VASP, 6 runs (100 atoms): 748 to 1,583 s each on 16 vCPUs (AMD EPYC, Intel Xeon).", "HSE06 levels in VASP, 4 runs (100 atoms): 157 to 289 s each on 16 vCPUs (AMD EPYC, Intel Xeon).", "r²SCAN optical spectrum in VASP, 4 runs (100 atoms): 380 to 680 s each on 16 vCPUs (AMD EPYC, Intel Xeon).", "r²SCAN response to a field in VASP, 2 runs (100 atoms): 2,269 to 2,383 s each on 16 vCPUs (AMD EPYC).", "r²SCAN+rVV10 force constants in VASP, 2 runs (100 atoms): 287 to 697 s each on 16 vCPUs (AMD EPYC)."]}